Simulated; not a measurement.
{"fragment": "O", "formula": "O", "face": "tetragonal MoSi₂(112)", "about": "Part of a network of reactions for the thermal atomic layer deposition of MoSi2 on itself. The slab was cut from the crystal at rev-vdW-DF2's lattice (a = 3.215, c = 7.867 Å), and is 8.3 Å thick, with its lowest 57% of atoms held and Si outermost. In rev-vdW-DF2 it had the lowest surface energy of 19 endings of 9 low-index faces that aren't polar, each in its smallest cell, at chemical potentials midway between those of the film's equilibria with its two neighbouring solids. In rev-vdW-DF2's tests of this slab with Cl, CO and an adatom, a finer k-mesh than the energies' moved an energy of adsorption by up to 0.02 eV (1.8%), a wider cell (where the site was the same) by 0.03 eV (2.3%), and more held layers by 0.09 eV (7.4%), where the percentages are of those energies' mean size. Its outer atoms shift off their symmetric places, in patterns that lie within 0.02 eV a cell of one another. The film is taken to be this form of the crystal, though it may grow in another, or be amorphous.", "method": "Plane-wave PAW DFT. rev-vdW-DF2 made the structures and vibrations, from starts that learned potentials proposed, and r²SCAN+rVV10, optB88-vdW and RPBE are single points on those structures. optB88-vdW is close kin to rev-vdW-DF2, so their agreement shows little, and RPBE has no dispersion, so it binds large fragments too weakly. A star marks what is adsorbed. Each fragment is alone in its cell on a clean face, where a film that grows is crowded and rough. Energies are electronic, with no zero-point energy unless they say so. The slab is Mo24Si60, with its lowest 48 atoms held, in a cell of 1.24 nm² by 22.5 Å, with a dipole correction. Its k-mesh is 2×2 shifted for structures and 3×3 for energies, which are extrapolated from a Gaussian smearing of 0.2 eV. Each energy had a search for lower electronic states. rev-vdW-DF2's also tested for a magnet, and the other methods have spin only where it found one. Free molecules and solids were relaxed in rev-vdW-DF2 too, in cells and meshes of their own, and each method has one cutoff for them and the slab. Atoms count as bonded within 1.22 times the sum of their covalent radii plus 0.1 Å, and hollows of different stacking aren't told apart. Wavenumbers are with the slab held still, so by the reduced mass the stretch of a bond to one of its atoms is too low, by up to about half where that atom is much the lighter.", "search": "The learned potential PET-MAD relaxed 32 starts, which were made by docking it at random sites. Another learned potential relaxed 48 more starts. DFT relaxed 3 of the proposed structures.", "known_errors": ["Against 9 binding energies of H, O and small molecules on Ru, Rh and Ir, derived from measurements, the mean absolute error was 0.33 eV (29% of the mean size) in rev-vdW-DF2, 0.49 (43%) in r²SCAN+rVV10, 0.33 (29%) in optB88-vdW and 0.29 (25%) in RPBE. In rev-vdW-DF2, all of them were too strong. RPBE's error is mostly that of NH₃ and two alkanes, which it binds too weakly or not at all. In rev-vdW-DF2, 7 differences between them of over 0.2 eV (0.61 on average) were 25% off, and 100% had the right sign. So rev-vdW-DF2 missed our pass mark (0.2 eV and 25%, with differences under 50% off and 85% right in sign). Trends between faces are barely tested. No measured case had a halogen, a precursor or a large ligand, or was on Mo or a compound.", "A random 75 early fragments were searched again, about three times as hard and from another seed. In rev-vdW-DF2 that found a state over 0.1 eV lower (3% of a mean formation energy) in 6 of them, by at most 0.8 eV. The larger ones among them had had about 50 to 65 starts on PET-MAD, where later ones have 112."], "formation_energy_eV": {"reaction": "H2O(g) → O* + H2(g)", "rev-vdW-DF2": -0.89, "r²SCAN+rVV10": -0.9, "optB88-vdW": -1.02, "RPBE": -0.46, "range": "0.56 eV, 69% of their mean size (0.13 eV without RPBE)", "signs": "agree"}, "in_rev-vdW-DF2": {"bonded": "O to 1 Mo and 2 Si", "bonds_to_the_slab_Å": {"O1–Si(s)": [1.73, 1.78], "O1–Mo(s)": [2.28]}, "bader_charge_e": -1.56, "work_function_eV": {"clean": 4.58, "with_it": 4.57}, "d_band_centre_of_the_bonded_atoms_when_clean_eV": -0.28, "largest_move_of_a_slab_atom_Å": 0.42, "wavenumbers_cm-1": "305 445 526", "poses_and_their_eV_above_it_on_the_structures_mesh": [["O to 1 Mo and 2 Si", 0.0], ["O to 2 Si", 0.06]], "structure_Å": "O1 0.00 0.00 0.46; Mo(s) -0.10 -1.58 -1.17; Si(s) -0.97 1.10 -0.47; Si(s) 1.73 -0.05 0.05"}, "run_times": ["a search for a fragment's poses with the learned potential PET-MAD (85 atoms): 87 s on 16 vCPUs (AMD EPYC).", "relaxations with a learned potential, and not DFT (85 atoms): 4 s on one shared H100.", "rev-vdW-DF2 relaxation of a slab, 4 runs (84 to 85 atoms): 23 to 175 s each on 16 vCPUs (AMD EPYC, Intel Xeon).", "rev-vdW-DF2 single point on a slab, with a search for lower electronic states, 4 runs (84 to 85 atoms): 14 to 247 s each on 16 vCPUs (AMD EPYC).", "r²SCAN+rVV10 single point on a slab, with a search for lower electronic states, 2 runs (84 to 85 atoms): 67 to 81 s each on 16 vCPUs (AMD EPYC).", "optB88-vdW single point on a slab, with a search for lower electronic states, 2 runs (84 to 85 atoms): 32 to 36 s each on 16 vCPUs (AMD EPYC).", "RPBE single point on a slab, with a search for lower electronic states, 2 runs (84 to 85 atoms): 15 to 92 s each on 16 vCPUs (AMD EPYC, Intel Xeon).", "rev-vdW-DF2 force constants of an adsorbate by finite differences in the DFT code (85 atoms): 68 s on 16 vCPUs (AMD EPYC)."]}